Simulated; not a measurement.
{"formula": "C8H8Cl4N4Zn", "space_group": "Cmcm", "property": "band gap under pressure", "method": {"name": "r²SCAN+rVV10, from cells of slightly less and more volume with the shape and atoms relaxed, at 0 K", "program": "dft", "known_error": "In our tests of r²SCAN on nine mostly stiff crystals without moments, the gap's dE/d ln V was on average 1.0 eV from the measured one and its dE/dP 7 meV per GPa, though a soft crystal's error per GPa can be many times that."}, "notes": ["Its molecules, chains or layers are only weakly bound to one another, so the modulus, and any slope per GPa, is rough.", "The remaining notes are on the crystal's structure and ground state.", "In a crystal of molecules, the gap in r²SCAN+rVV10 was typically 35 to 45% narrower than by G₀W₀ in our tests."], "values": {"gap_slope_with_pressure_meV_per_GPa": -69.5, "gap_slope_with_log_volume_eV": 1.33, "least_direct_gap_slope_with_log_volume_eV": 1.3, "hydrostatic_bulk_modulus_GPa": 19.1}, "structure": {"cell": {"a": 8.635, "b": 9.153, "c": 14.969}, "sites": [["Zn", "4c", 0, 0.2007, 0.25], ["C", "8e", 0.1703, 0, 0], ["C", "8f", 0, 0.2823, 0.6314], ["C", "16h", 0.082, 0.099, 0.5477], ["N", "16h", 0.1257, 0.2155, 0.6007], ["H", "8e", 0.2955, 0, 0], ["H", "8f", 0, 0.3785, 0.6728], ["H", "16h", 0.2365, 0.2404, 0.619], ["Cl", "8f", 0, 0.3358, 0.1211], ["Cl", "8g", 0.2153, 0.0628, 0.25]], "relaxed_in": "r²SCAN+rVV10", "starting_structure": "a measured one from the Crystallography Open Database"}, "ground_state": {"method": "r²SCAN+rVV10", "program": "dft", "energy_above_hull_meV_per_atom": 122, "band_gap_eV": 3.26, "magnetic_order": "none"}, "notes_on_the_results": {"notes": ["With 2% less and more volume (steps of 0.02 in ln V), and the shape and atoms relaxed, the pressure changes by +0.41 and −0.35 GPa, which is a bulk modulus of 19.1 GPa. Each 1% of volume changes a by 0.17%, b by 0.39% and c by 0.44%.", "The r²SCAN+rVV10 gap changes by −27 meV when squeezed and by +26 meV when stretched, so dE/d ln V is 1.33 eV and dE/dP is −69.5 meV per GPa.", "The least direct gap changes by −27 meV when squeezed and by +25 meV when stretched, so its dE/d ln V is 1.30 eV and its dE/dP is −68.3 meV per GPa."]}, "run_times": {"this_property": ["r²SCAN+rVV10 relaxation in a fixed cell, 8 runs (50 atoms, 72 k-points): from 27 s (2 steps) to 70 s (7 steps) on 16 vCPUs, summing to 6.5 min.", "r²SCAN+rVV10 single point with band energies, 3 runs (50 atoms, 16 k-points, bands at 27 k-points): 14 to 24 s each on 16 vCPUs (Intel Xeon), summing to 55 s.", "Together these used 2.0 vCPU-hours."]}}